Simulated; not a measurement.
{"material": "amorphous Be₀.₉Si₀.₁O₁.₁ on 4H-SiC", "family": "amorphous insulators on GaN and silicon carbide", "design": {"channel": "4H-SiC", "host": "Be", "guest": "Si", "share": 0.1, "nitrogen": 0}, "what": "one periodic stack of amorphous Be₀.₉Si₀.₁O₁.₁ and 4H-SiC(0001), with two interfaces", "formula": "Be59C120H24O83Si126", "method": "Quenched from the melt with the learned potential PET-MAD, and partly relaxed in r²SCAN with the channel's inner planes held. The barriers use this stack's line-up, HSE06 edges for the channel, and dielectric-dependent PBE0 edges for the vibrating glass. The channel is two mirrored halves, whose backs are capped with hydrogen and face each other across a gap.", "check_against_measurements": {"summary": "Barriers for holes were compared with 18 photoemission values from three groups, mostly of simple oxides on GaN. A change of insulator within one group's values was 0.63 eV off, against 1.03 eV for predicting no change, but among the metal oxides alone it was hardly better than predicting no change. Barriers for electrons failed the same check (1.6 eV off, no better than no change), and oxynitrides, the interface's own dipole and the other properties are unchecked.", "properties": {"barrier for holes": {"bar": "missed, with an error in a change of 0.63 eV, where 0.5 was allowed and predicting no change gives 1.03", "least_change_taken_as_resolved": "0.65 eV"}}, "failed": {"barrier for electrons": "an error in a change of 1.63 eV, against a bar of 0.50 and 1.60 for predicting no change"}}, "known_limit": "Against 12 measured cases on GaN and SiC, ten of this method's conduction edges were within about 0.8 eV, as often high as low. MgO's was about 3 eV too low, and that of an oxide of Al and Ti 1.5 eV too high. So a change in the barrier for electrons between insulators was no better than predicting none.", "caveats": ["By our own rule, a cell is partly crystallised if its cations' strongest Bragg peak is over half a perfect crystal's. Glassy ones have 0.15 to 0.4 of it, and some lie between.", "The hybrid's gaps of these glasses can miss those of real films by about 2 eV either way. Silica's is 9.9 eV against a measured 8.9 (Afanas'ev and Stesmans, 2000), and MgO's barriers on GaN are 2.3 eV for holes and 0.1 for electrons, against a measured 1.2 and 2.8 (Supardan and colleagues, 2019)."], "quench_ps": 15.3, "partly_crystallised": false, "strongest_bragg_peak_of_the_cations": 0.233, "barriers_ev": {"electrons": 1.967, "holes": 3.379}, "r2scan_gap_at_one_k_point_ev": 2.83, "largest_force_left_ev_angstrom": 0.052, "structure_from_learned_potential": {"lattice_angstrom": [[9.228, 5.328, 0.0], [-9.228, 5.328, 0.0], [0.0, 0.0, 43.211]], "sites_fractional": [["Si", 0.001, 0.5031, 0.6332], ["Si", 0.1644, 0.8358, 0.632], ["Si", 0.0022, 0.0016, 0.6355], ["Si", 0.1666, 0.3356, 0.6359], ["Si", 0.3348, 0.673, 0.6328], ["Si", 0.3419, 0.1748, 0.6336], ["Si", 0.4999, 0.5065, 0.6343], ["Si", 0.6647, 0.844, 0.6342], ["Si", 0.4938, 0.0014, 0.6338], ["Si", 0.6695, 0.3381, 0.6337], ["Si", 0.8332, 0.6657, 0.6351], ["Si", 0.8367, 0.1695, 0.6356], ["C", 0.1669, 0.6691, 0.6187], ["C", 0.3316, 0.004, 0.6187], ["C", 0.1701, 0.1697, 0.6209], ["C", 0.3324, 0.5035, 0.6202], ["C", 0.4989, 0.8381, 0.6182], ["C", 0.5045, 0.3415, 0.6192], ["C", 0.6683, 0.674, 0.6214], ["C", 0.8362, 0.0034, 0.62], ["C", 0.6661, 0.1679, 0.621], ["C", 0.8341, 0.5021, 0.6189], ["C", 0.9971, 0.8335, 0.6198], ["C", 0.0007, 0.3356, 0.6201], ["Si", 0.1666, 0.6667, 0.5754], ["Si", 0.3331, 0.0008, 0.5755], ["Si", 0.1671, 0.1671, 0.5766], ["Si", 0.3328, 0.5002, 0.5762], ["Si", 0.5, 0.8343, 0.5754], ["Si", 0.5007, 0.3349, 0.5758], ["Si", 0.6672, 0.6682, 0.5766], ["Si", 0.834, 0.0006, 0.5764], ["Si", 0.6667, 0.1667, 0.5765], ["Si", 0.8333, 0.5003, 0.5757], ["Si", 0.9989, 0.8332, 0.576], ["Si", 1.0, 0.3333, 0.5763], ["C", 0.1667, 0.5, 0.5615], ["C", 0.3333, 0.8333, 0.5615], ["C", 0.1667, 1.0, 0.5615], ["C", 0.3333, 0.3333, 0.5615], ["C", 0.5, 0.6667, 0.5615], ["C", 0.5, 0.1667, 0.5615], ["C", 0.6667, 0.5, 0.5615], ["C", 0.8333, 0.8333, 0.5615], ["C", 0.6667, 1.0, 0.5615], ["C", 0.8333, 0.3333, 0.5615], ["C", 0.0, 0.6667, 0.5615], ["C", 0.0, 0.1667, 0.5615], ["Si", 0.1667, 0.5, 0.5177], ["Si", 0.3333, 0.8333, 0.5177], ["Si", 0.1667, 1.0, 0.5177], ["Si", 0.3333, 0.3333, 0.5177], ["Si", 0.5, 0.6667, 0.5177], ["Si", 0.5, 0.1667, 0.5177], ["Si", 0.6667, 0.5, 0.5177], ["Si", 0.8333, 0.8333, 0.5177], ["Si", 0.6667, 1.0, 0.5177], ["Si", 0.8333, 0.3333, 0.5177], ["Si", 0.0, 0.6667, 0.5177], ["Si", 0.0, 0.1667, 0.5177], ["C", 0.1667, 0.6667, 0.5031], ["C", 0.3333, 0.0, 0.5031], ["C", 0.1667, 0.1667, 0.5031], ["C", 0.3333, 0.5, 0.5031], ["C", 0.5, 0.8333, 0.5031], ["C", 0.5, 0.3333, 0.5031], ["C", 0.6667, 0.6667, 0.5031], ["C", 0.8333, 0.0, 0.5031], ["C", 0.6667, 0.1667, 0.5031], ["C", 0.8333, 0.5, 0.5031], ["C", 0.0, 0.8333, 0.5031], ["C", 0.0, 0.3333, 0.5031], ["Si", 0.1667, 0.6667, 0.4594], ["Si", 0.3333, 0.0, 0.4594], ["Si", 0.1667, 0.1667, 0.4594], ["Si", 0.3333, 0.5, 0.4594], ["Si", 0.5, 0.8333, 0.4594], ["Si", 0.5, 0.3333, 0.4594], ["Si", 0.6667, 0.6667, 0.4594], ["Si", 0.8333, 0.0, 0.4594], ["Si", 0.6667, 0.1667, 0.4594], ["Si", 0.8333, 0.5, 0.4594], ["Si", 0.0, 0.8333, 0.4594], ["Si", 0.0, 0.3333, 0.4594], ["C", 1.0, 0.5, 0.4449], ["C", 0.1667, 0.8333, 0.4449], ["C", 0.0, 0.0, 0.4449], ["C", 0.1667, 0.3333, 0.4449], ["C", 0.3333, 0.6667, 0.4449], ["C", 0.3333, 0.1667, 0.4449], ["C", 0.5, 0.5, 0.4449], ["C", 0.6667, 0.8333, 0.4449], ["C", 0.5, 1.0, 0.4449], ["C", 0.6667, 0.3333, 0.4449], ["C", 0.8333, 0.6667, 0.4449], ["C", 0.8333, 0.1667, 0.4449], ["Si", 1.0, 0.5, 0.4011], ["Si", 0.1667, 0.8333, 0.4011], ["Si", 0.0, 0.0, 0.4011], ["Si", 0.1667, 0.3333, 0.4011], ["Si", 0.3333, 0.6667, 0.4011], ["Si", 0.3333, 0.1667, 0.4011], ["Si", 0.5, 0.5, 0.4011], ["Si", 0.6667, 0.8333, 0.4011], ["Si", 0.5, 1.0, 0.4011], ["Si", 0.6667, 0.3333, 0.4011], ["Si", 0.8333, 0.6667, 0.4011], ["Si", 0.8333, 0.1667, 0.4011], ["C", 0.1667, 0.6667, 0.3865], ["C", 0.3333, 0.0, 0.3865], ["C", 0.1667, 0.1667, 0.3865], ["C", 0.3333, 0.5, 0.3865], ["C", 0.5, 0.8333, 0.3865], ["C", 0.5, 0.3333, 0.3865], ["C", 0.6667, 0.6667, 0.3865], ["C", 0.8333, 0.0, 0.3865], ["C", 0.6667, 0.1667, 0.3865], ["C", 0.8333, 0.5, 0.3865], ["C", 0.0, 0.8333, 0.3865], ["C", 0.0, 0.3333, 0.3865], ["H", 0.1667, 0.6667, 0.3618], ["H", 0.3333, 0.0, 0.3618], ["H", 0.1667, 0.1667, 0.3618], ["H", 0.3333, 0.5, 0.3618], ["H", 0.5, 0.8333, 0.3618], ["H", 0.5, 0.3333, 0.3618], ["H", 0.6667, 0.6667, 0.3618], ["H", 0.8333, 0.0, 0.3618], ["H", 0.6667, 0.1667, 0.3618], ["H", 0.8333, 0.5, 0.3618], ["H", 0.0, 0.8333, 0.3618], ["H", 0.0, 0.3333, 0.3618], ["Si", 0.9874, 0.4895, 0.9971], ["Si", 0.1634, 0.8332, 0.9994], ["Si", 0.9989, 0.9967, 0.0009], ["Si", 0.1648, 0.3413, 0.9993], ["Si", 0.3282, 0.6696, 0.0008], ["Si", 0.33, 0.1688, 0.9998], ["Si", 0.4911, 0.5026, 0.0008], ["Si", 0.6608, 0.8299, 0.9998], ["Si", 0.4972, 0.9993, 0.9998], ["Si", 0.6602, 0.3274, 0.9989], ["Si", 0.8212, 0.6601, 0.001], ["Si", 0.8389, 0.1641, 0.9997], ["C", 0.1572, 0.6627, 0.0132], ["C", 0.3308, 0.0011, 0.0144], ["C", 0.1639, 0.1697, 0.0137], ["C", 0.3279, 0.5023, 0.0156], ["C", 0.4969, 0.8343, 0.0147], ["C", 0.4971, 0.3348, 0.0136], ["C", 0.6597, 0.6654, 0.016], ["C", 0.8302, 0.9954, 0.0145], ["C", 0.6673, 0.1642, 0.0134], ["C", 0.8268, 0.495, 0.0135], ["C", 0.9955, 0.8287, 0.0141], ["C", 0.9972, 0.3327, 0.0149], ["Si", 0.1642, 0.6653, 0.0575], ["Si", 0.3329, 0.0002, 0.0581], ["Si", 0.1663, 0.1677, 0.0579], ["Si", 0.3323, 0.5004, 0.0586], ["Si", 0.4997, 0.8336, 0.0583], ["Si", 0.4999, 0.3338, 0.0579], ["Si", 0.6654, 0.6666, 0.0588], ["Si", 0.8326, 0.9991, 0.0582], ["Si", 0.6671, 0.1662, 0.0577], ["Si", 0.8325, 0.4988, 0.0577], ["Si", 0.9994, 0.8323, 0.0581], ["Si", 0.9997, 0.3336, 0.0582], ["C", 0.1667, 0.5, 0.0727], ["C", 0.3333, 0.8333, 0.0727], ["C", 0.1667, 1.0, 0.0727], ["C", 0.3333, 0.3333, 0.0727], ["C", 0.5, 0.6667, 0.0727], ["C", 0.5, 0.1667, 0.0727], ["C", 0.6667, 0.5, 0.0727], ["C", 0.8333, 0.8333, 0.0727], ["C", 0.6667, 1.0, 0.0727], ["C", 0.8333, 0.3333, 0.0727], ["C", 0.0, 0.6667, 0.0727], ["C", 0.0, 0.1667, 0.0727], ["Si", 0.1667, 0.5, 0.1165], ["Si", 0.3333, 0.8333, 0.1165], ["Si", 0.1667, 1.0, 0.1165], ["Si", 0.3333, 0.3333, 0.1165], ["Si", 0.5, 0.6667, 0.1165], ["Si", 0.5, 0.1667, 0.1165], ["Si", 0.6667, 0.5, 0.1165], ["Si", 0.8333, 0.8333, 0.1165], ["Si", 0.6667, 1.0, 0.1165], ["Si", 0.8333, 0.3333, 0.1165], ["Si", 0.0, 0.6667, 0.1165], ["Si", 0.0, 0.1667, 0.1165], ["C", 0.1667, 0.6667, 0.1311], ["C", 0.3333, 0.0, 0.1311], ["C", 0.1667, 0.1667, 0.1311], ["C", 0.3333, 0.5, 0.1311], ["C", 0.5, 0.8333, 0.1311], ["C", 0.5, 0.3333, 0.1311], ["C", 0.6667, 0.6667, 0.1311], ["C", 0.8333, 0.0, 0.1311], ["C", 0.6667, 0.1667, 0.1311], ["C", 0.8333, 0.5, 0.1311], ["C", 0.0, 0.8333, 0.1311], ["C", 0.0, 0.3333, 0.1311], ["Si", 0.1667, 0.6667, 0.1748], ["Si", 0.3333, 0.0, 0.1748], ["Si", 0.1667, 0.1667, 0.1748], ["Si", 0.3333, 0.5, 0.1748], ["Si", 0.5, 0.8333, 0.1748], ["Si", 0.5, 0.3333, 0.1748], ["Si", 0.6667, 0.6667, 0.1748], ["Si", 0.8333, 0.0, 0.1748], ["Si", 0.6667, 0.1667, 0.1748], ["Si", 0.8333, 0.5, 0.1748], ["Si", 0.0, 0.8333, 0.1748], ["Si", 0.0, 0.3333, 0.1748], ["C", 1.0, 0.5, 0.1893], ["C", 0.1667, 0.8333, 0.1893], ["C", 0.0, 0.0, 0.1893], ["C", 0.1667, 0.3333, 0.1893], ["C", 0.3333, 0.6667, 0.1893], ["C", 0.3333, 0.1667, 0.1893], ["C", 0.5, 0.5, 0.1893], ["C", 0.6667, 0.8333, 0.1893], ["C", 0.5, 1.0, 0.1893], ["C", 0.6667, 0.3333, 0.1893], ["C", 0.8333, 0.6667, 0.1893], ["C", 0.8333, 0.1667, 0.1893], ["Si", 1.0, 0.5, 0.2331], ["Si", 0.1667, 0.8333, 0.2331], ["Si", 0.0, 0.0, 0.2331], ["Si", 0.1667, 0.3333, 0.2331], ["Si", 0.3333, 0.6667, 0.2331], ["Si", 0.3333, 0.1667, 0.2331], ["Si", 0.5, 0.5, 0.2331], ["Si", 0.6667, 0.8333, 0.2331], ["Si", 0.5, 1.0, 0.2331], ["Si", 0.6667, 0.3333, 0.2331], ["Si", 0.8333, 0.6667, 0.2331], ["Si", 0.8333, 0.1667, 0.2331], ["C", 0.1667, 0.6667, 0.2477], ["C", 0.3333, 0.0, 0.2477], ["C", 0.1667, 0.1667, 0.2477], ["C", 0.3333, 0.5, 0.2477], ["C", 0.5, 0.8333, 0.2477], ["C", 0.5, 0.3333, 0.2477], ["C", 0.6667, 0.6667, 0.2477], ["C", 0.8333, 0.0, 0.2477], ["C", 0.6667, 0.1667, 0.2477], ["C", 0.8333, 0.5, 0.2477], ["C", 0.0, 0.8333, 0.2477], ["C", 0.0, 0.3333, 0.2477], ["H", 0.1667, 0.6667, 0.2724], ["H", 0.3333, 0.0, 0.2724], ["H", 0.1667, 0.1667, 0.2724], ["H", 0.3333, 0.5, 0.2724], ["H", 0.5, 0.8333, 0.2724], ["H", 0.5, 0.3333, 0.2724], ["H", 0.6667, 0.6667, 0.2724], ["H", 0.8333, 0.0, 0.2724], ["H", 0.6667, 0.1667, 0.2724], ["H", 0.8333, 0.5, 0.2724], ["H", 0.0, 0.8333, 0.2724], ["H", 0.0, 0.3333, 0.2724], ["O", 0.8171, 0.6715, 0.8537], ["Be", 0.2083, 0.7378, 0.7517], ["Be", 0.9562, 0.4279, 0.8236], ["Be", 0.1052, 0.8295, 0.7067], ["Be", 0.3684, 0.9547, 0.7927], ["O", 0.6099, 0.0596, 0.7638], ["O", 0.3228, 0.9339, 0.7583], ["Be", 0.5077, 0.279, 0.7434], ["O", 0.0663, 0.7166, 0.8345], ["Be", 0.9036, 0.6126, 0.8383], ["O", 0.1708, 0.0381, 0.9146], ["O", 0.6224, 0.3117, 0.7768], ["Be", 0.0944, 0.0564, 0.7021], ["Be", 0.6719, 0.8246, 0.9203], ["O", 0.7442, 0.489, 0.9132], ["O", 0.7783, 0.6383, 0.9645], ["Be", 0.6593, 0.6095, 0.8465], ["O", 0.3284, 0.83, 0.9124], ["Be", 0.367, 0.9616, 0.8921], ["O", 0.1952, 0.3878, 0.8624], ["Be", 0.9144, 0.8903, 0.9024], ["O", 0.3323, 0.1803, 0.9621], ["Be", 0.8477, 0.1828, 0.8417], ["O", 0.8829, 0.4814, 0.7212], ["Be", 0.5644, 0.142, 0.9417], ["O", 0.4828, 0.1401, 0.7207], ["O", 0.6, 0.8585, 0.835], ["O", 0.533, 0.3944, 0.7184], ["O", 0.878, 0.162, 0.9622], ["O", 0.8513, 0.0351, 0.7742], ["Be", 0.533, 0.2894, 0.6916], ["Be", 0.4687, 0.5116, 0.8112], ["Be", 0.3099, 0.4284, 0.8934], ["O", 0.9574, 0.7899, 0.9198], ["O", 0.3569, 0.2109, 0.7619], ["O", 0.2291, 0.3876, 0.7704], ["O", 0.0793, 0.4191, 0.7228], ["O", 0.1677, 0.8295, 0.6698], ["Be", 0.93, 0.3894, 0.7401], ["O", 0.1637, 0.3318, 0.6729], ["Be", 0.6364, 0.6519, 0.9527], ["O", 0.3678, 0.8311, 0.8091], ["O", 0.4935, 0.5087, 0.6716], ["O", 0.6582, 0.813, 0.9619], ["Be", 0.3241, 0.83, 0.9475], ["O", 0.2245, 0.1494, 0.8526], ["O", 0.3851, 0.1865, 0.6709], ["Be", 0.2968, 0.0665, 0.841], ["Be", 0.0902, 0.6549, 0.8038], ["O", 0.3768, 0.5926, 0.8146], ["Be", 0.5554, 0.1408, 0.8381], ["O", 0.4389, 0.3574, 0.8164], ["O", 0.4651, 0.985, 0.6719], ["Be", 0.3259, 0.5365, 0.9473], ["Be", 0.1386, 0.2274, 0.8464], ["Be", 0.7657, 0.7173, 0.7946], ["O", 0.3264, 0.5578, 0.9116], ["O", 0.4778, 0.5273, 0.9634], ["O", 0.3474, 0.3211, 0.9084], ["O", 0.7955, 0.6242, 0.7724], ["O", 0.0028, 0.9898, 0.963], ["Be", 0.077, 0.29, 0.7024], ["O", 0.1187, 0.5209, 0.8123], ["O", 0.9811, 0.153, 0.8284], ["Be", 0.9397, 0.6889, 0.7534], ["O", 0.9908, 0.5099, 0.6709], ["O", 0.4421, 0.1279, 0.9135], ["Be", 0.8236, 0.7182, 0.7037], ["O", 0.5592, 0.8249, 0.8955], ["O", 0.2099, 0.0059, 0.7124], ["Be", 0.6347, 0.5311, 0.8992], ["O", 0.4049, 0.5641, 0.7256], ["Be", 0.4404, 0.242, 0.7949], ["Be", 0.2424, 0.4866, 0.7409], ["Be", 0.9091, 0.8326, 0.8454], ["O", 0.7646, 0.9996, 0.7242], ["Be", 0.24, 0.7481, 0.6849], ["Be", 0.8335, 0.4868, 0.6864], ["Be", 0.1995, 0.7742, 0.8558], ["Si", 0.6127, 0.9393, 0.868], ["O", 0.7748, 0.0805, 0.8707], ["O", 0.9826, 0.2952, 0.9097], ["Be", 0.3695, 0.0571, 0.6916], ["O", 0.1706, 0.3788, 0.9617], ["O", 0.1601, 0.7091, 0.7156], ["Be", 0.0437, 0.5389, 0.7065], ["Si", 0.3217, 0.1788, 0.925], ["Be", 0.2999, 0.0571, 0.7435], ["Be", 0.7547, 0.3743, 0.9327], ["Be", 0.8958, 0.0323, 0.9476], ["Be", 0.0077, 0.3347, 0.946], ["O", 0.5598, 0.2629, 0.859], ["Be", 0.7564, 0.4792, 0.7874], ["O", 0.5168, 0.0226, 0.8678], ["O", 0.6791, 0.3526, 0.6723], ["O", 0.3432, 0.7029, 0.6708], ["O", 0.9336, 0.3446, 0.8533], ["O", 0.5446, 0.4994, 0.8683], ["Be", 0.5776, 0.193, 0.889], ["O", 0.1789, 0.8485, 0.9613], ["Be", 0.4915, 0.8521, 0.6864], ["O", 0.9553, 0.4462, 0.9597], ["O", 0.842, 0.1596, 0.6731], ["O", 0.9596, 0.7812, 0.7237], ["O", 0.1169, 0.0961, 0.7856], ["Be", 0.7609, 0.0131, 0.6899], ["Si", 0.5287, 0.5431, 0.7084], ["O", 0.0688, 0.6934, 0.7713], ["Be", 0.4921, 0.3548, 0.8508], ["O", 0.4861, 0.9946, 0.9615], ["Si", 0.9616, 0.0394, 0.8004], ["Be", 0.6864, 0.957, 0.7574], ["O", 0.7006, 0.2134, 0.9139], ["Si", 0.4823, 0.7749, 0.8074], ["O", 0.6263, 0.6302, 0.8131], ["O", 0.6782, 0.6845, 0.7149], ["Be", 0.4389, 0.7199, 0.7434], ["O", 0.6448, 0.2975, 0.9611], ["O", 0.2662, 0.6761, 0.8637], ["Si", 0.7051, 0.2104, 0.7822], ["O", 0.0038, 0.9916, 0.6728], ["Be", 0.0813, 0.9023, 0.9399], ["O", 0.8333, 0.6402, 0.6729], ["Be", 0.3504, 0.7058, 0.897], ["Be", 0.2207, 0.2395, 0.7696], ["O", 0.8668, 0.3079, 0.7699], ["O", 0.8865, 0.8675, 0.811], ["Be", 0.4809, 0.9939, 0.7385], ["O", 0.6448, 0.8728, 0.6713], ["O", 0.2499, 0.9398, 0.8654], ["O", 0.6706, 0.672, 0.917], ["O", 0.5609, 0.7977, 0.7734], ["Be", 0.2354, 0.5478, 0.8421], ["Be", 0.1436, 0.0129, 0.8775], ["Be", 0.044, 0.3604, 0.8782], ["O", 0.409, 0.0942, 0.8136], ["O", 0.9808, 0.94, 0.8701], ["O", 0.0587, 0.1563, 0.7227], ["O", 0.4685, 0.8549, 0.7218], ["Be", 0.2345, 0.5202, 0.7882], ["O", 0.3277, 0.6825, 0.9629], ["O", 0.8487, 0.4828, 0.8154], ["Be", 0.8223, 0.1792, 0.902], ["Be", 0.9108, 0.0743, 0.7396], ["Be", 0.8215, 0.6494, 0.9286], ["O", 0.7014, 0.1689, 0.8189], ["O", 0.8304, 0.9617, 0.9171], ["O", 0.2777, 0.6371, 0.76]]}, "structure_after_r2scan": {"lattice_angstrom": [[9.228, 5.328, 0.0], [-9.228, 5.328, 0.0], [0.0, 0.0, 43.211]], "sites_fractional": [["Si", 0.0032, 0.5014, 0.6331], ["Si", 0.1659, 0.8339, 0.6323], ["Si", 0.0044, 0.9999, 0.6358], ["Si", 0.1683, 0.3336, 0.6359], ["Si", 0.3373, 0.6723, 0.6327], ["Si", 0.3427, 0.1723, 0.6335], ["Si", 0.5026, 0.503, 0.6337], ["Si", 0.6669, 0.8425, 0.6341], ["Si", 0.4968, 0.0009, 0.6338], ["Si", 0.6729, 0.3377, 0.633], ["Si", 0.8366, 0.665, 0.6351], ["Si", 0.8382, 0.1677, 0.6358], ["C", 0.169, 0.6678, 0.6188], ["C", 0.3332, 0.0023, 0.619], ["C", 0.1715, 0.1684, 0.621], ["C", 0.3355, 0.5023, 0.6208], ["C", 0.5013, 0.8374, 0.6183], ["C", 0.5056, 0.339, 0.6187], ["C", 0.6697, 0.672, 0.6219], ["C", 0.8381, 0.002, 0.6202], ["C", 0.6684, 0.1672, 0.6209], ["C", 0.8371, 0.502, 0.6186], ["C", 0.9993, 0.8327, 0.6198], ["C", 0.0025, 0.3342, 0.6202], ["Si", 0.1668, 0.6664, 0.5755], ["Si", 0.3331, 0.0004, 0.5756], ["Si", 0.1672, 0.1666, 0.5767], ["Si", 0.3333, 0.5, 0.5763], ["Si", 0.5003, 0.8343, 0.5754], ["Si", 0.5008, 0.3343, 0.5755], ["Si", 0.6675, 0.668, 0.5766], ["Si", 0.8344, 0.0003, 0.5764], ["Si", 0.6671, 0.1665, 0.5764], ["Si", 0.834, 0.5004, 0.5755], ["Si", 0.9993, 0.833, 0.5761], ["Si", 0.0002, 0.3329, 0.5764], ["C", 0.1667, 0.5, 0.5615], ["C", 0.3333, 0.8333, 0.5615], ["C", 0.1667, 1.0, 0.5615], ["C", 0.3333, 0.3333, 0.5615], ["C", 0.5, 0.6667, 0.5615], ["C", 0.5, 0.1667, 0.5615], ["C", 0.6667, 0.5, 0.5615], ["C", 0.8333, 0.8333, 0.5615], ["C", 0.6667, 1.0, 0.5615], ["C", 0.8333, 0.3333, 0.5615], ["C", 0.0, 0.6667, 0.5615], ["C", 0.0, 0.1667, 0.5615], ["Si", 0.1667, 0.5, 0.5177], ["Si", 0.3333, 0.8333, 0.5177], ["Si", 0.1667, 1.0, 0.5177], ["Si", 0.3333, 0.3333, 0.5177], ["Si", 0.5, 0.6667, 0.5177], ["Si", 0.5, 0.1667, 0.5177], ["Si", 0.6667, 0.5, 0.5177], ["Si", 0.8333, 0.8333, 0.5177], ["Si", 0.6667, 1.0, 0.5177], ["Si", 0.8333, 0.3333, 0.5177], ["Si", 0.0, 0.6667, 0.5177], ["Si", 0.0, 0.1667, 0.5177], ["C", 0.1667, 0.6667, 0.5031], ["C", 0.3333, 0.0, 0.5031], ["C", 0.1667, 0.1667, 0.5031], ["C", 0.3333, 0.5, 0.5031], ["C", 0.5, 0.8333, 0.5031], ["C", 0.5, 0.3333, 0.5031], ["C", 0.6667, 0.6667, 0.5031], ["C", 0.8333, 0.0, 0.5031], ["C", 0.6667, 0.1667, 0.5031], ["C", 0.8333, 0.5, 0.5031], ["C", 0.0, 0.8333, 0.5031], ["C", 0.0, 0.3333, 0.5031], ["Si", 0.1667, 0.6667, 0.4594], ["Si", 0.3333, 0.0, 0.4594], ["Si", 0.1667, 0.1667, 0.4594], ["Si", 0.3333, 0.5, 0.4594], ["Si", 0.5, 0.8333, 0.4594], ["Si", 0.5, 0.3333, 0.4594], ["Si", 0.6667, 0.6667, 0.4594], ["Si", 0.8333, 0.0, 0.4594], ["Si", 0.6667, 0.1667, 0.4594], ["Si", 0.8333, 0.5, 0.4594], ["Si", 0.0, 0.8333, 0.4594], ["Si", 0.0, 0.3333, 0.4594], ["C", 1.0, 0.5, 0.4449], ["C", 0.1667, 0.8333, 0.4449], ["C", 0.0, 0.0, 0.4449], ["C", 0.1667, 0.3333, 0.4449], ["C", 0.3333, 0.6667, 0.4449], ["C", 0.3333, 0.1667, 0.4449], ["C", 0.5, 0.5, 0.4449], ["C", 0.6667, 0.8333, 0.4449], ["C", 0.5, 1.0, 0.4449], ["C", 0.6667, 0.3333, 0.4449], ["C", 0.8333, 0.6667, 0.4449], ["C", 0.8333, 0.1667, 0.4449], ["Si", 1.0, 0.5, 0.4011], ["Si", 0.1667, 0.8333, 0.4011], ["Si", 0.0, 0.0, 0.4011], ["Si", 0.1667, 0.3333, 0.4011], ["Si", 0.3333, 0.6667, 0.4011], ["Si", 0.3333, 0.1667, 0.4011], ["Si", 0.5, 0.5, 0.4011], ["Si", 0.6667, 0.8333, 0.4011], ["Si", 0.5, 1.0, 0.4011], ["Si", 0.6667, 0.3333, 0.4011], ["Si", 0.8333, 0.6667, 0.4011], ["Si", 0.8333, 0.1667, 0.4011], ["C", 0.1667, 0.6667, 0.3865], ["C", 0.3333, 0.0, 0.3865], ["C", 0.1667, 0.1667, 0.3865], ["C", 0.3333, 0.5, 0.3865], ["C", 0.5, 0.8333, 0.3865], ["C", 0.5, 0.3333, 0.3865], ["C", 0.6667, 0.6667, 0.3865], ["C", 0.8333, 0.0, 0.3865], ["C", 0.6667, 0.1667, 0.3865], ["C", 0.8333, 0.5, 0.3865], ["C", 0.0, 0.8333, 0.3865], ["C", 0.0, 0.3333, 0.3865], ["H", 0.1667, 0.6667, 0.3618], ["H", 0.3333, 0.0, 0.3618], ["H", 0.1667, 0.1667, 0.3618], ["H", 0.3333, 0.5, 0.3618], ["H", 0.5, 0.8333, 0.3618], ["H", 0.5, 0.3333, 0.3618], ["H", 0.6667, 0.6667, 0.3618], ["H", 0.8333, 0.0, 0.3618], ["H", 0.6667, 0.1667, 0.3618], ["H", 0.8333, 0.5, 0.3618], ["H", 0.0, 0.8333, 0.3618], ["H", 0.0, 0.3333, 0.3618], ["Si", 0.987, 0.4871, 0.9972], ["Si", 0.1658, 0.8319, 0.9996], ["Si", 0.0014, 0.9958, 0.001], ["Si", 0.1661, 0.3395, 0.9998], ["Si", 0.3296, 0.6678, 0.001], ["Si", 0.3317, 0.1672, 0.0001], ["Si", 0.4927, 0.5004, 0.0011], ["Si", 0.6622, 0.8279, 0.9998], ["Si", 0.4988, 0.998, 0.0001], ["Si", 0.6613, 0.3256, 0.9995], ["Si", 0.8234, 0.6592, 0.0015], ["Si", 0.8399, 0.1621, 1.0], ["C", 0.158, 0.6606, 0.013], ["C", 0.3323, 0.0001, 0.0145], ["C", 0.1657, 0.1686, 0.0138], ["C", 0.3295, 0.5009, 0.0157], ["C", 0.4983, 0.8327, 0.0147], ["C", 0.4982, 0.3331, 0.0139], ["C", 0.6612, 0.664, 0.0161], ["C", 0.8316, 0.9938, 0.0144], ["C", 0.6688, 0.1627, 0.0136], ["C", 0.8279, 0.4938, 0.0138], ["C", 0.9973, 0.8275, 0.0142], ["C", 0.998, 0.3313, 0.0149], ["Si", 0.164, 0.6647, 0.0575], ["Si", 0.3332, 0.0, 0.0581], ["Si", 0.1666, 0.1676, 0.0579], ["Si", 0.3325, 0.5001, 0.0587], ["Si", 0.5, 0.8333, 0.0583], ["Si", 0.5, 0.3336, 0.058], ["Si", 0.6654, 0.6664, 0.0588], ["Si", 0.8326, 0.9986, 0.0582], ["Si", 0.6675, 0.1658, 0.0578], ["Si", 0.8327, 0.4985, 0.0579], ["Si", 0.9996, 0.832, 0.0581], ["Si", 0.9998, 0.3334, 0.0582], ["C", 0.1667, 0.5, 0.0727], ["C", 0.3333, 0.8333, 0.0727], ["C", 0.1667, 1.0, 0.0727], ["C", 0.3333, 0.3333, 0.0727], ["C", 0.5, 0.6667, 0.0727], ["C", 0.5, 0.1667, 0.0727], ["C", 0.6667, 0.5, 0.0727], ["C", 0.8333, 0.8333, 0.0727], ["C", 0.6667, 1.0, 0.0727], ["C", 0.8333, 0.3333, 0.0727], ["C", 0.0, 0.6667, 0.0727], ["C", 0.0, 0.1667, 0.0727], ["Si", 0.1667, 0.5, 0.1165], ["Si", 0.3333, 0.8333, 0.1165], ["Si", 0.1667, 1.0, 0.1165], ["Si", 0.3333, 0.3333, 0.1165], ["Si", 0.5, 0.6667, 0.1165], ["Si", 0.5, 0.1667, 0.1165], ["Si", 0.6667, 0.5, 0.1165], ["Si", 0.8333, 0.8333, 0.1165], ["Si", 0.6667, 1.0, 0.1165], ["Si", 0.8333, 0.3333, 0.1165], ["Si", 0.0, 0.6667, 0.1165], ["Si", 0.0, 0.1667, 0.1165], ["C", 0.1667, 0.6667, 0.1311], ["C", 0.3333, 0.0, 0.1311], ["C", 0.1667, 0.1667, 0.1311], ["C", 0.3333, 0.5, 0.1311], ["C", 0.5, 0.8333, 0.1311], ["C", 0.5, 0.3333, 0.1311], ["C", 0.6667, 0.6667, 0.1311], ["C", 0.8333, 0.0, 0.1311], ["C", 0.6667, 0.1667, 0.1311], ["C", 0.8333, 0.5, 0.1311], ["C", 0.0, 0.8333, 0.1311], ["C", 0.0, 0.3333, 0.1311], ["Si", 0.1667, 0.6667, 0.1748], ["Si", 0.3333, 0.0, 0.1748], ["Si", 0.1667, 0.1667, 0.1748], ["Si", 0.3333, 0.5, 0.1748], ["Si", 0.5, 0.8333, 0.1748], ["Si", 0.5, 0.3333, 0.1748], ["Si", 0.6667, 0.6667, 0.1748], ["Si", 0.8333, 0.0, 0.1748], ["Si", 0.6667, 0.1667, 0.1748], ["Si", 0.8333, 0.5, 0.1748], ["Si", 0.0, 0.8333, 0.1748], ["Si", 0.0, 0.3333, 0.1748], ["C", 1.0, 0.5, 0.1893], ["C", 0.1667, 0.8333, 0.1893], ["C", 0.0, 0.0, 0.1893], ["C", 0.1667, 0.3333, 0.1893], ["C", 0.3333, 0.6667, 0.1893], ["C", 0.3333, 0.1667, 0.1893], ["C", 0.5, 0.5, 0.1893], ["C", 0.6667, 0.8333, 0.1893], ["C", 0.5, 1.0, 0.1893], ["C", 0.6667, 0.3333, 0.1893], ["C", 0.8333, 0.6667, 0.1893], ["C", 0.8333, 0.1667, 0.1893], ["Si", 1.0, 0.5, 0.2331], ["Si", 0.1667, 0.8333, 0.2331], ["Si", 0.0, 0.0, 0.2331], ["Si", 0.1667, 0.3333, 0.2331], ["Si", 0.3333, 0.6667, 0.2331], ["Si", 0.3333, 0.1667, 0.2331], ["Si", 0.5, 0.5, 0.2331], ["Si", 0.6667, 0.8333, 0.2331], ["Si", 0.5, 1.0, 0.2331], ["Si", 0.6667, 0.3333, 0.2331], ["Si", 0.8333, 0.6667, 0.2331], ["Si", 0.8333, 0.1667, 0.2331], ["C", 0.1667, 0.6667, 0.2477], ["C", 0.3333, 0.0, 0.2477], ["C", 0.1667, 0.1667, 0.2477], ["C", 0.3333, 0.5, 0.2477], ["C", 0.5, 0.8333, 0.2477], ["C", 0.5, 0.3333, 0.2477], ["C", 0.6667, 0.6667, 0.2477], ["C", 0.8333, 0.0, 0.2477], ["C", 0.6667, 0.1667, 0.2477], ["C", 0.8333, 0.5, 0.2477], ["C", 0.0, 0.8333, 0.2477], ["C", 0.0, 0.3333, 0.2477], ["H", 0.1667, 0.6667, 0.2724], ["H", 0.3333, 0.0, 0.2724], ["H", 0.1667, 0.1667, 0.2724], ["H", 0.3333, 0.5, 0.2724], ["H", 0.5, 0.8333, 0.2724], ["H", 0.5, 0.3333, 0.2724], ["H", 0.6667, 0.6667, 0.2724], ["H", 0.8333, 0.0, 0.2724], ["H", 0.6667, 0.1667, 0.2724], ["H", 0.8333, 0.5, 0.2724], ["H", 0.0, 0.8333, 0.2724], ["H", 0.0, 0.3333, 0.2724], ["O", 0.8315, 0.6684, 0.8541], ["Be", 0.2164, 0.7339, 0.752], ["Be", 0.9664, 0.421, 0.8237], ["Be", 0.1138, 0.8296, 0.707], ["Be", 0.3773, 0.9475, 0.7936], ["O", 0.618, 0.0502, 0.765], ["O", 0.3269, 0.9225, 0.7596], ["Be", 0.5153, 0.2688, 0.7419], ["O", 0.0789, 0.7115, 0.8343], ["Be", 0.9166, 0.6076, 0.8389], ["O", 0.1808, 0.0344, 0.9148], ["O", 0.6344, 0.3057, 0.7772], ["Be", 0.1028, 0.0532, 0.7024], ["Be", 0.679, 0.8207, 0.9209], ["O", 0.7577, 0.4871, 0.9147], ["O", 0.782, 0.6369, 0.9651], ["Be", 0.6738, 0.6082, 0.8473], ["O", 0.3371, 0.8265, 0.9125], ["Be", 0.3789, 0.9585, 0.892], ["O", 0.2046, 0.382, 0.8629], ["Be", 0.9231, 0.8884, 0.903], ["O", 0.3369, 0.1777, 0.9624], ["Be", 0.8575, 0.1775, 0.8423], ["O", 0.8866, 0.4751, 0.7212], ["Be", 0.5746, 0.1419, 0.9424], ["O", 0.4831, 0.1226, 0.7238], ["O", 0.6126, 0.8546, 0.835], ["O", 0.5377, 0.3913, 0.7189], ["O", 0.8822, 0.1595, 0.9625], ["O", 0.8611, 0.0276, 0.7743], ["Be", 0.5285, 0.3395, 0.6834], ["Be", 0.482, 0.5075, 0.812], ["Be", 0.3156, 0.4226, 0.8942], ["O", 0.9645, 0.788, 0.9206], ["O", 0.3687, 0.2069, 0.7622], ["O", 0.2415, 0.3844, 0.77], ["O", 0.086, 0.4163, 0.7228], ["O", 0.1677, 0.8232, 0.67], ["Be", 0.9355, 0.3841, 0.74], ["O", 0.1696, 0.3311, 0.6729], ["Be", 0.6399, 0.6479, 0.9532], ["O", 0.3788, 0.8246, 0.8098], ["O", 0.5048, 0.4834, 0.6722], ["O", 0.6607, 0.8092, 0.9619], ["Be", 0.3306, 0.8278, 0.9477], ["O", 0.2343, 0.1441, 0.8527], ["O", 0.3906, 0.1894, 0.671], ["Be", 0.3073, 0.0621, 0.8412], ["Be", 0.0987, 0.6466, 0.8037], ["O", 0.388, 0.5867, 0.815], ["Be", 0.5671, 0.1348, 0.8388], ["O", 0.454, 0.3538, 0.8167], ["O", 0.4712, 0.9851, 0.6721], ["Be", 0.3295, 0.5341, 0.9479], ["Be", 0.1487, 0.2222, 0.8466], ["Be", 0.7773, 0.7138, 0.7952], ["O", 0.3315, 0.5527, 0.9121], ["O", 0.4807, 0.5247, 0.9636], ["O", 0.3579, 0.3184, 0.9087], ["O", 0.8042, 0.6182, 0.773], ["O", 0.0088, 0.9898, 0.9632], ["Be", 0.0853, 0.2877, 0.7026], ["O", 0.1292, 0.5138, 0.8124], ["O", 0.9905, 0.1472, 0.8288], ["Be", 0.9478, 0.6843, 0.7538], ["O", 0.9933, 0.5064, 0.6709], ["O", 0.4527, 0.127, 0.9137], ["Be", 0.8331, 0.7183, 0.7037], ["O", 0.5683, 0.8199, 0.8958], ["O", 0.216, 0.0032, 0.713], ["Be", 0.6472, 0.5266, 0.9], ["O", 0.4092, 0.561, 0.7244], ["Be", 0.4535, 0.2374, 0.7948], ["Be", 0.2483, 0.4826, 0.7409], ["Be", 0.9232, 0.8291, 0.8457], ["O", 0.7737, 0.9961, 0.7243], ["Be", 0.2406, 0.7425, 0.6845], ["Be", 0.8368, 0.4831, 0.6863], ["Be", 0.2122, 0.7703, 0.8555], ["Si", 0.6222, 0.9338, 0.8681], ["O", 0.7834, 0.0762, 0.8713], ["O", 0.991, 0.2904, 0.9101], ["Be", 0.3994, 0.07, 0.6916], ["O", 0.1721, 0.3782, 0.9621], ["O", 0.1661, 0.7044, 0.7158], ["Be", 0.0479, 0.5349, 0.7064], ["Si", 0.3312, 0.1756, 0.9253], ["Be", 0.3152, 0.0518, 0.7429], ["Be", 0.7769, 0.3799, 0.936], ["Be", 0.9016, 0.0308, 0.9479], ["Be", 0.0106, 0.3294, 0.9463], ["O", 0.5739, 0.2585, 0.8595], ["Be", 0.7665, 0.4728, 0.7878], ["O", 0.5246, 0.0145, 0.8678], ["O", 0.6796, 0.3581, 0.6713], ["O", 0.3476, 0.7015, 0.6707], ["O", 0.9442, 0.3398, 0.8536], ["O", 0.5609, 0.4953, 0.8687], ["Be", 0.5921, 0.1968, 0.8905], ["O", 0.1839, 0.8463, 0.9615], ["Be", 0.4956, 0.8496, 0.6865], ["O", 0.9484, 0.4385, 0.9595], ["O", 0.8428, 0.1573, 0.6732], ["O", 0.9668, 0.7773, 0.7243], ["O", 0.1288, 0.0946, 0.7861], ["Be", 0.766, 0.0104, 0.69], ["Si", 0.536, 0.5409, 0.7095], ["O", 0.0752, 0.6839, 0.7713], ["Be", 0.5096, 0.3526, 0.8508], ["O", 0.4913, 0.9932, 0.9618], ["Si", 0.9728, 0.035, 0.8006], ["Be", 0.6957, 0.9505, 0.7576], ["O", 0.7108, 0.2091, 0.9151], ["Si", 0.4936, 0.769, 0.8078], ["O", 0.6386, 0.6283, 0.814], ["O", 0.6852, 0.6828, 0.7146], ["Be", 0.4462, 0.716, 0.7435], ["O", 0.6494, 0.2961, 0.9617], ["O", 0.275, 0.6698, 0.864], ["Si", 0.7148, 0.2032, 0.7825], ["O", 0.0084, 0.9894, 0.6732], ["Be", 0.0897, 0.9004, 0.9403], ["O", 0.8399, 0.6409, 0.6729], ["Be", 0.3564, 0.7003, 0.8973], ["Be", 0.2345, 0.236, 0.7698], ["O", 0.8758, 0.2998, 0.7695], ["O", 0.9002, 0.8635, 0.8114], ["Be", 0.4869, 0.985, 0.7399], ["O", 0.6482, 0.8699, 0.6715], ["O", 0.2597, 0.9351, 0.8656], ["O", 0.6781, 0.6674, 0.9174], ["O", 0.5694, 0.7896, 0.7733], ["Be", 0.245, 0.542, 0.8424], ["Be", 0.1539, 0.0082, 0.8778], ["Be", 0.0537, 0.3567, 0.8787], ["O", 0.4202, 0.0889, 0.814], ["O", 0.9904, 0.9366, 0.8707], ["O", 0.0668, 0.1541, 0.7227], ["O", 0.476, 0.8498, 0.7221], ["Be", 0.2463, 0.5151, 0.7884], ["O", 0.3307, 0.6799, 0.9631], ["O", 0.861, 0.4785, 0.8157], ["Be", 0.8298, 0.1741, 0.9026], ["Be", 0.9198, 0.0707, 0.7398], ["Be", 0.8289, 0.6477, 0.9297], ["O", 0.7137, 0.1642, 0.8193], ["O", 0.8374, 0.9581, 0.9175], ["O", 0.2861, 0.6324, 0.7603]]}, "definitions": "The barrier for holes is the channel's valence edge less the insulator's, and that for electrons is the insulator's conduction edge less the channel's. By our own rule, the glass's valence edge passes over one filled level for every 20 anions, which in oxides usually puts it 0.2 to 0.7 eV under the highest, and with nitrogen can put it further. Its conduction edge passes over up to as many empty levels that are spread over fewer than ten atoms.", "run_times": ["r²SCAN and HSE06 on the channel's crystal (8 atoms): 8 s on 16 vCPUs (Intel Xeon).", "melt, quench and vibrations of the glass with PET-MAD, 6 runs (145 atoms): 2,583 to 5,007 s each on 4 vCPUs (AMD EPYC).", "r²SCAN relaxation of the glass in the DFT code, 6 runs (145 atoms): 66 to 202 s each on 16 vCPUs (AMD EPYC).", "levels of the glass in the DFT code, once with HSE06 and twice with dielectric-dependent PBE0, 6 runs (145 atoms): 202 to 421 s each on 16 vCPUs (AMD EPYC, Intel Xeon).", "melt and quench of the insulator on the channel with PET-MAD, 10 runs (316 atoms): 1,033 to 3,113 s each on 16 vCPUs (AMD EPYC, Intel Xeon).", "r²SCAN relaxation of the stack in the DFT code, 10 runs (412 atoms): 125 to 394 s each on 16 vCPUs (AMD EPYC, Intel Xeon)."]}